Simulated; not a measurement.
{"formula": "Ca2OsH6", "space_group": "Fm-3m", "property": "phonon spectrum", "method": {"name": "harmonic phonons by finite displacements in r²SCAN", "program": "The DFT code for the forces and phonopy 4.13 for the interpolation, with our own scripts for the force constants and sums", "known_error": "In our tests of r²SCAN on insulators without moments, the highest optical frequency at Γ, without any longitudinal shift, was typically 1.3% from the measured one (91 crystals) and the entropy at 298 K 1.2% (62), with nine in ten within about 6 and 4%, but one soft polar mode was 30% too low."}, "notes": ["The force constants are from frozen waves at 8 distinct wavevectors, on a superlattice that is at least 20 Å across.", "The LO–TO splitting is from Born charges and ε∞ found by perturbation theory with r²SCAN.", "The sums over the modes are given whether or not the crystal survives to each temperature, and leave out anharmonicity and thermal expansion.", "An instability between the calculated wavevectors could be missed, as could a weak one to a uniform strain.", "The Debye temperature is that of a Debye spectrum with the same mean frequency, and can lie far from the usual one, which rests on the sound waves.", "The dispersion's lines are in the reciprocal axes of the conventional cell, and run from Γ up to the wave that doubles the primitive cell. At ζ = 0 the longitudinal modes have their shift for that direction.", "The values leave out spin–orbit coupling.", "The remaining notes are on the crystal's structure and ground state.", "The gap in r²SCAN is typically 20 to 30% too narrow, by our tests.", "With spin–orbit coupling a gap in r²SCAN is usually too narrow, so it needn't be nearer the real one than the gap without."], "values": {"has_imaginary_modes": false, "highest_frequency_cm-1": 1972, "optical_frequencies_at_gamma_cm-1": [171, 171, 171, 205, 205, 205, 460, 460, 460, 808, 808, 808, 829, 829, 829, 876, 876, 876, 1696, 1696, 1696, 1937, 1937, 1972], "frequencies_at_zone_boundary_cm-1": {"L": [84, 84, 139, 183, 183, 188, 188, 204, 234, 496, 504, 504, 794, 794, 810, 818, 830, 830, 867, 867, 878, 1659, 1659, 1769, 1948, 1948, 1961], "X": [108, 108, 137, 137, 141, 146, 222, 222, 284, 471, 533, 533, 785, 785, 814, 822, 828, 828, 866, 868, 868, 1693, 1693, 1698, 1937, 1953, 1970]}, "dispersion_cm-1": {"(ζ, 0, 0)": {"ζ = 0": [0, 0, 0, 171, 171, 205, 205, 205, 261, 460, 460, 460, 808, 808, 808, 829, 829, 829, 876, 876, 876, 1696, 1696, 1744, 1937, 1937, 1972], "ζ = 1/2": [65, 65, 106, 159, 159, 176, 214, 214, 271, 465, 497, 497, 796, 796, 811, 826, 829, 829, 871, 872, 872, 1695, 1695, 1720, 1937, 1952, 1966], "ζ = 1": [108, 108, 137, 137, 141, 146, 222, 222, 284, 471, 533, 533, 785, 785, 814, 822, 828, 828, 866, 868, 868, 1693, 1693, 1698, 1937, 1953, 1970]}, "(ζ, ζ, 0)": {"ζ = 0": [0, 0, 0, 171, 171, 205, 205, 205, 261, 460, 460, 460, 808, 808, 808, 829, 829, 829, 876, 876, 876, 1696, 1696, 1744, 1937, 1937, 1972], "ζ = 1/2": [87, 93, 123, 154, 174, 186, 194, 218, 252, 498, 501, 502, 794, 800, 801, 822, 828, 831, 866, 870, 874, 1659, 1695, 1740, 1948, 1950, 1961], "ζ = 1": [108, 108, 137, 137, 141, 146, 222, 222, 284, 471, 533, 533, 785, 785, 814, 822, 828, 828, 866, 868, 868, 1693, 1693, 1698, 1937, 1953, 1970]}, "(ζ, ζ, ζ)": {"ζ = 0": [0, 0, 0, 171, 171, 205, 205, 205, 261, 460, 460, 460, 808, 808, 808, 829, 829, 829, 876, 876, 876, 1696, 1696, 1744, 1937, 1937, 1972], "ζ = 1/4": [58, 58, 92, 174, 174, 199, 199, 204, 250, 478, 481, 481, 801, 801, 809, 824, 831, 831, 871, 871, 877, 1677, 1677, 1756, 1943, 1943, 1967], "ζ = 1/2": [84, 84, 139, 183, 183, 188, 188, 204, 234, 496, 504, 504, 794, 794, 810, 818, 830, 830, 867, 867, 878, 1659, 1659, 1769, 1948, 1948, 1961]}}, "density_of_states": {"bin_width_cm-1": 100, "percent_of_modes": [5, 18, 10, 0, 5, 6, 0, 7, 27, 0, 0, 0, 0, 0, 0, 0, 7, 4, 0, 11]}, "mean_frequency_cm-1": 793, "mean_frequency_by_element_cm-1": {"Ca": 191, "Os": 136, "H": 1103}, "debye_temperature_of_the_mean_frequency_K": 1521, "widest_gap_cm-1": 781, "branch_groups": [{"branches": 9, "range_cm-1": [0, 284], "kinetic_energy_percent": {"Ca": 66, "Os": 33}}, {"branches": 3, "range_cm-1": [460, 533], "kinetic_energy_percent": {"H": 100}}, {"branches": 6, "range_cm-1": [785, 831], "kinetic_energy_percent": {"H": 100}}, {"branches": 3, "range_cm-1": [865, 878], "kinetic_energy_percent": {"H": 99}}, {"branches": 3, "range_cm-1": [1659, 1769], "kinetic_energy_percent": {"H": 99}}, {"branches": 3, "range_cm-1": [1937, 1972], "kinetic_energy_percent": {"H": 100}}], "zero_point_energy_meV_per_atom": 147.5, "vibrational_free_energy_meV_per_atom": {"50 K": 147, "100 K": 146, "200 K": 140, "298 K": 129, "600 K": 72, "1000 K": -48}, "vibrational_entropy_J_per_K_mol_atoms": {"50 K": 0.9, "100 K": 3.6, "200 K": 8.6, "298 K": 12.8, "600 K": 23.4, "1000 K": 33.6}, "isochoric_heat_capacity_J_per_K_mol_atoms": {"50 K": 2.2, "100 K": 5.4, "200 K": 9.1, "298 K": 12.2, "600 K": 18.1, "1000 K": 21.5}, "isochoric_specific_heat_at_298_K_J_per_g_K": 0.397, "mean_on_site_force_constant_N_per_m": {"Ca": 93, "Os": 531, "H": 89}, "rms_displacement_along_one_axis_at_298_K_Å": {"Ca": 0.086, "Os": 0.067, "H": 0.155}, "rms_displacement_along_one_axis_at_0_K_Å": {"Ca": 0.049, "Os": 0.03, "H": 0.139}}, "structure": {"cell": {"a": 7.212}, "sites": [["Ca", "8c", 0.25, 0.25, 0.25], ["Os", "4a", 0, 0, 0], ["H", "24e", 0.2375, 0, 0]], "relaxed_in": "r²SCAN", "starting_structure": "a calculated one from the Materials Project"}, "ground_state": {"method": "r²SCAN", "program": "dft", "energy_above_hull_meV_per_atom": 0, "magnetic_order": "none"}, "notes_on_the_results": {"notes": ["The optical frequencies at Γ are without the shift of the longitudinal modes, which takes none above the highest.", "The zone's boundary is listed only where a wave doubles the cell. The softest mode there has 87% of its kinetic energy on Os and 11% on Ca, and moves the atoms mostly across the wavevector. Os moves furthest."]}, "run_times": {"this_property": ["r²SCAN single point, 5 runs (9 atoms, 256 k-points): 7 to 25 s each on 4 vCPUs (Intel Xeon), summing to 92 s.", "r²SCAN single point, 31 runs: from 8 s to 32 s (both of those: 36 atoms, 64 k-points) on 16 vCPUs, summing to 11 min.", "r²SCAN DFPT permittivity and Born charges with their ground state (9 atoms, 5×5×5 k-mesh, further k-points of its own for the field's response): 12 s on 4 vCPUs (Intel Xeon).", "phonopy, phonon spectrum and thermal properties from given force constants (9 atoms): 3 s on 4 vCPUs (AMD EPYC).", "phonopy, phonon density of states from given force constants (9 atoms): 3 s on 4 vCPUs (AMD EPYC).", "phonopy, phonon dispersion from given force constants (9 atoms): 2 s on 4 vCPUs (AMD EPYC).", "Together these used 3.0 vCPU-hours."]}}